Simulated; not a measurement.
{"formula": "CaH2", "space_group": "P6_3/mmc", "property": "Bader charges", "method": {"name": "r²SCAN, with Bader's analysis of the density", "program": "our DFT code", "known_error": "In our tests on over 100 crystals, our DFT code's and VASP's mean charges of an element differed by 0.01 e in the median, and by about 0.3 e at most, in perchlorates, where our DFT code's match a calculation with all the electrons."}, "notes": ["A Bader charge is not an oxidation state: in a salt it's usually smaller, and in an alloy it also counts how the atoms share the space.", "Our own script averages the atoms' charges, and gives any maximum of the density on a bond between two like atoms of a non-metal or metalloid to those atoms.", "The remaining notes are on the crystal's structure and ground state.", "A real form can lie above another if it is made at high pressure or temperature. DFT can also misrank two forms, as r²SCAN puts rutile above anatase, and hcp Co above bcc.", "The gap in r²SCAN is typically 20 to 30% too narrow, by our tests."], "structure": {"cell": {"a": 3.798, "c": 5.334}, "sites": [["Ca", "2c", "1/3", "2/3", 0.25], ["H", "2a", 0, 0, 0], ["H", "2d", "1/3", "2/3", 0.75]], "relaxed_in": "r²SCAN", "starting_structure": "a calculated one from the Materials Project"}, "values": {"mean_charges_e": {"Ca": 1.46, "H": -0.73}, "mean_basin_volumes_Å3": {"Ca": 13.0, "H": 10.1}}, "ground_state": {"method": "r²SCAN", "program": "our DFT code", "energy_above_hull_meV_per_atom": 61, "magnetic_order": "none"}, "notes_on_the_results": {"notes": ["The remaining notes are on the crystal's structure and ground state.", "The crystal lies 61 meV per atom above another structure of this formula, a measured one (COD 4103660) in space group Pnma."]}, "run_times": {"this_property": ["Our DFT code, r²SCAN single point with Bader charges (6 atoms, 700 k-points): 2 s on 4 vCPUs (AMD EPYC)."]}}